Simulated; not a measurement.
{"formula": "AgAsSeO6", "space_group": "P312", "property": "Bader charges", "method": {"name": "r²SCAN, with Bader's analysis of the density", "program": "our DFT code", "known_error": "In our tests on over 100 crystals, our DFT code's and VASP's mean charges of an element differed by 0.01 e in the median, and by about 0.3 e at most, in perchlorates, where our DFT code's match a calculation with all the electrons."}, "notes": ["A Bader charge is not an oxidation state: in a salt it's usually smaller, and in an alloy it also counts how the atoms share the space.", "Our own script averages the atoms' charges, and gives any maximum of the density on a bond between two like atoms of a non-metal or metalloid to those atoms.", "The remaining notes are on the crystal's structure and ground state.", "r²SCAN puts Cu's and Ag's filled d levels too high, so such a compound's gap is typically 0.8 to 1.5 eV too narrow, and can close."], "structure": {"cell": {"a": 4.823, "c": 5.36}, "sites": [["Ag", "1a", 0, 0, 0], ["As", "1d", "1/3", "2/3", 0.5], ["Se", "1f", "2/3", "1/3", 0.5], ["O", "6l", 0.38, 0.0044, 0.3081]], "relaxed_in": "r²SCAN", "starting_structure": "a calculated one from the Alexandria database"}, "values": {"mean_charges_e": {"Ag": 0.82, "As": 2.84, "Se": 2.84, "O": -1.08}, "mean_basin_volumes_Å3": {"Ag": 18.8, "As": 6.0, "Se": 6.5, "O": 12.8}}, "ground_state": {"method": "r²SCAN", "program": "our DFT code", "energy_above_hull_meV_per_atom": 42, "magnetic_order": "none"}, "run_times": {"this_property": ["Our DFT code, r²SCAN single point with Bader charges (9 atoms, 448 k-points): 21 s on 4 vCPUs (AMD EPYC)."]}}